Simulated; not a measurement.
{"formula": "RbCoF3", "space_group": "Pm-3m", "property": "band gap and magnetic moments under pressure", "method": {"name": "r²SCAN+U (U = 2.3 eV on Co), from cells of slightly less and more volume with the shape and atoms relaxed, at 0 K", "program": "dft", "known_error": "In our tests of r²SCAN on nine mostly stiff crystals without moments, the gap's dE/d ln V was on average 1.0 eV from the measured one and its dE/dP 7 meV per GPa, though a soft crystal's error per GPa can be many times that, and those tests say nothing of a magnet's slopes."}, "notes": ["The remaining notes are on the crystal's structure and ground state.", "In our tests on five chlorides and bromides, the gap in r²SCAN with a U was up to 1.5 eV too narrow. We have tested no fluoride, whose gap may be several eV too narrow.", "r²SCAN+U can choose the wrong magnetic order, or give one to a crystal that really has none."], "structure": {"cell": {"a": 4.123}, "sites": [["Rb", "1a", 0, 0, 0], ["Co", "1b", 0.5, 0.5, 0.5], ["F", "3c", 0, 0.5, 0.5]], "relaxed_in": "r²SCAN+U (U = 2.3 eV on Co)", "starting_structure": "a calculated one from the Materials Cloud three-dimensional crystals database, as copied in the data set Massive Atomic Diversity"}, "values": {"gap_slope_with_pressure_meV_per_GPa": -13.9, "gap_slope_with_log_volume_eV": 1.13, "least_direct_gap_slope_with_log_volume_eV": 1.26, "log_moment_slope_with_log_volume": 0.06, "hydrostatic_bulk_modulus_GPa": 81.2}, "measured": ["Measured: bulk modulus 80.13 GPa (perovskite (cubic), 295 K, adiabatic, ultrasonic pulse).", "Measured: bulk modulus 80.1 GPa (adiabatic)."], "ground_state": {"method": "r²SCAN+U", "program": "dft", "energy_above_hull_meV_per_atom": 0, "band_gap_eV": 3.91, "magnetic_order": "antiferromagnetic"}, "notes_on_the_results": {"notes": ["With 2% less and more volume (steps of 0.02 in ln V), and the shape and atoms relaxed, in the same magnetic order, the pressure changes by +1.70 and −1.55 GPa, which is a bulk modulus of 81.2 GPa.", "The r²SCAN+U gap changes by −23 meV when squeezed and by +22 meV when stretched, so dE/d ln V is 1.13 eV and dE/dP is −13.9 meV per GPa.", "The least direct gap changes by −26 meV when squeezed and by +25 meV when stretched, so its dE/d ln V is 1.26 eV and its dE/dP is −15.5 meV per GPa.", "The integral of the spin density's size, which is 0.58 μB per atom, changes by −0.13% when squeezed and by +0.12% when stretched, so d ln m/d ln V is 0.06."]}, "run_times": {"this_property": ["r²SCAN+U relaxation in a fixed cell, 5 runs (10 atoms, 7×7×7 k-mesh, spin-polarised, 1 step): 8 to 11 s each on 16 vCPUs (AMD EPYC), summing to 50 s.", "r²SCAN+U single point with band energies, 3 runs (10 atoms, 7×7×7 k-mesh, spin-polarised): from 8 s (bands at 36 k-points) to 10 s (bands at 35 k-points) on 16 vCPUs (AMD EPYC), summing to 27 s.", "Together these used 21 vCPU-minutes."]}}